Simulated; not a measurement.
{"formula": "Sc3ZnC2", "space_group": "P6_3/mmc", "property": "electric field gradients and quadrupole couplings", "method": {"name": "r²SCAN", "program": "dft", "known_error": "In our tests on 74 crystals, none a known magnet or with a U, 83 quadrupole couplings lay typically 10% from the measured ones, but small ones can be far off, and in four salts with nearly degenerate d orbitals Fe's Mössbauer splittings were mostly 1.6 to 3 times too large."}, "notes": ["The gradients are for atoms at rest. Vzz is the tensor's principal value of largest size. A coupling is the size of eQVzz/h, for the isotope's tabulated quadrupole moment Q (Stone, IAEA, INDC(NDS)-0833, 2021). A site's number counts its element's sites in the structure's order.", "The gradients are those of the magnetic state, whose order, uneven filling of the orbitals or slight distortion can give a site a gradient or an asymmetry that the structure's symmetry forbids. Where it makes a site's atoms differ, the largest is given. An NQR line leaves out the hyperfine field of that order, which would split it."], "caution": "Some of these results are doubtful; see the notes after them.", "structure": {"cell": {"a": 3.373, "c": 19.318}, "sites": [["Sc", "2a", 0, 0, 0], ["Sc", "4f", "1/3", "2/3", 0.1285], ["Zn", "2b", 0, 0, 0.25], ["C", "4f", "1/3", "2/3", 0.5746]], "relaxed_in": "r²SCAN", "starting_structure": "a calculated one from the Open Quantum Materials Database"}, "values": {"sites": {"Sc1": {"Vzz_1e21_V_per_m2": -1.41, "asymmetry": 0.0, "Vzz_axis": "along c", "isotope": "45Sc", "quadrupole_coupling_size_MHz": 7.49, "highest_NQR_line_MHz": 1.61}, "Sc2": {"Vzz_1e21_V_per_m2": 4.25, "asymmetry": 0.0, "Vzz_axis": "along c", "isotope": "45Sc", "quadrupole_coupling_size_MHz": 22.6, "highest_NQR_line_MHz": 4.84}, "Zn": {"Vzz_1e21_V_per_m2": 2.06, "asymmetry": 0.0, "isotope": "67Zn", "quadrupole_coupling_size_MHz": 6.07, "highest_NQR_line_MHz": 1.82}, "C": {"Vzz_1e21_V_per_m2": 1.03, "asymmetry": 0.0}}}, "ground_state": {"method": "r²SCAN", "program": "dft", "energy_above_hull_meV_per_atom": 132, "magnetic_order": "ferromagnetic", "kind_of_order_is_decided_in_this_method": false}, "notes_on_the_results": {"notes": ["At Zn and C, a coarser mesh of k-points may change the gradient by up to a quarter, or by 0.04 × 10²¹ V/m² where it is small.", "The remaining notes are on the crystal's structure and ground state.", "The magnetic order is undecided, since the lowest states are too close to rank with confidence. DFT often gives a metal weak moments that the real one lacks, so this one's may not be real."]}, "run_times": {"this_property": ["r²SCAN single point with electric field gradients, 2 runs (12 atoms, spin-polarised): 16 s (675 k-points) and 19 s (1,444 k-points) on 16 vCPUs."]}}